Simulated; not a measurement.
{"material": "amorphous Ta₆₂Cu₂₃Ir₈Pt₇", "nominal_atomic_percent": {"Cu": 23.0, "Ir": 8.0, "Pt": 7.0, "Ta": 62.0}, "how_its_cells_were_made": "The learned potential PET-MAD-S 1.6 cooled 6 melts of about 100 atoms (starting temperature 2500 to 3000 K) at 20 to 24 K/ps, with its pressure corrected to DFT's, to 45% of their starting temperature, and then to 300 K in a few ps. VASP, in r²SCAN at one k-point, without spin, then relaxed each glass's atoms and volume at 0 K. So fast a quench leaves more disorder than a real glass has, and the composition may really crystallise or unmix.", "cell": "Number 1 of 6. One cell's values scatter about the glass's.", "atoms_in_the_cell": {"Cu": 23, "Ir": 8, "Pt": 7, "Ta": 61}, "structure": {"method": "A learned potential's quench, relaxed in r²SCAN by VASP.", "cubic_cell_side_angstrom": 11.753, "positions_angstrom": {"Cu": [[3.52, 9.96, 2.6], [5.83, 1.15, 0.48], [6.92, 9.59, 4.24], [11.69, 6.72, 4.44], [9.33, 11.59, 0.99], [10.06, 5.29, 8.97], [10.01, 9.52, 11.62], [10.14, 1.06, 7.71], [8.13, 7.81, 0.32], [10.42, 1.86, 0.16], [10.05, 7.36, 10.48], [1.95, 9.96, 0.86], [6.17, 6.14, 0.9], [11.03, 9.94, 2.15], [10.91, 1.09, 2.47], [3.2, 11.57, 9.44], [1.06, 1.24, 9.79], [4.01, 11.55, 7.09], [6.7, 11.39, 2.22], [0.06, 11.6, 0.43], [2.39, 0.54, 11.74], [8.01, 1.3, 10.99], [8.51, 9.57, 2.07]], "Ir": [[6.6, 1.47, 4.03], [8.81, 3.82, 11.2], [7.78, 0.08, 8.67], [7.58, 9.0, 7.09], [5.95, 3.37, 2.18], [4.94, 9.13, 6.53], [10.58, 2.64, 9.57], [4.59, 5.74, 10.76]], "Pt": [[2.37, 7.14, 6.23], [11.57, 10.52, 4.66], [2.4, 4.06, 6.27], [5.45, 4.12, 8.77], [11.67, 4.08, 4.67], [10.82, 9.32, 8.81], [9.24, 2.81, 3.99]], "Ta": [[4.44, 10.62, 0.07], [1.53, 11.65, 2.94], [0.17, 8.63, 6.48], [3.82, 1.35, 2.11], [2.78, 9.19, 8.02], [8.23, 8.84, 9.48], [3.12, 2.14, 8.05], [7.24, 10.61, 11.42], [3.39, 7.28, 1.53], [3.11, 5.61, 8.52], [9.37, 5.64, 4.56], [9.55, 10.59, 6.6], [8.28, 4.9, 1.74], [7.64, 5.86, 10.14], [3.53, 4.26, 1.53], [3.01, 8.21, 10.48], [8.83, 11.57, 3.88], [0.25, 5.57, 6.82], [5.83, 8.93, 1.89], [8.19, 1.61, 6.2], [11.03, 5.24, 11.46], [8.19, 2.03, 1.71], [1.29, 8.44, 3.18], [4.78, 5.4, 6.04], [5.55, 1.15, 9.61], [0.94, 4.04, 9.29], [3.45, 2.96, 10.59], [0.62, 7.04, 9.23], [1.03, 11.44, 7.46], [5.78, 8.12, 11.03], [9.64, 7.17, 7.13], [4.29, 8.11, 4.25], [5.47, 10.08, 9.08], [10.68, 3.77, 2.07], [2.68, 5.62, 4.02], [5.34, 5.78, 3.26], [11.05, 1.25, 5.15], [0.45, 2.44, 7.21], [2.06, 5.57, 11.22], [2.44, 10.06, 5.36], [4.72, 11.52, 4.3], [5.58, 7.17, 8.42], [1.61, 2.77, 3.21], [6.9, 7.11, 5.52], [4.3, 3.14, 4.28], [6.53, 11.26, 6.37], [2.47, 1.23, 5.39], [9.88, 3.75, 6.87], [7.69, 7.22, 2.97], [1.11, 2.9, 0.46], [10.05, 11.65, 9.97], [0.9, 5.65, 2.05], [7.54, 5.12, 7.3], [5.58, 2.29, 6.79], [10.24, 7.18, 1.95], [7.0, 4.1, 4.73], [0.55, 7.94, 0.28], [1.04, 10.24, 10.13], [9.62, 8.64, 4.51], [6.2, 3.57, 11.37], [8.01, 2.82, 8.86]]}}, "density": {"method": "The volume that VASP's r²SCAN gave after the learned potential's quench.", "known_error": "Against 31 measured amorphous metals it was 3% high on average, and its root-mean-square error in a change was 9%.", "g_per_cm3": 15.8}, "resistivity": {"method": "Calculated by the Kubo–Greenwood formula, in r²SCAN without spin, by our plane-wave PAW DFT code, at 500 eV on a shifted 3×3×3 mesh. The formula's delta function is broadened to a half-width of 0.1 eV at 1/e of its height. The conductivity is averaged over the axes. The structure is VASP's relaxed one, with no thermal motion, so the temperature enters only by the Fermi function. Spin–orbit coupling, localisation beyond the cell, and a real sample's impurities, voids and surfaces are left out.", "known_error": "It narrowly missed our bar on 93 measured amorphous metals with under 40% of Mn, Fe and Co. It was about 10% low on average, and the root-mean-square error of the logarithm was 26% (32% among films), against 53% for one constant. By a split made afterwards, the 71 that are based on transition metals give 21% against 28%, with 83% of clearly different pairs in the right order, where our bar is 85%. All ten that measure over 300 µΩ cm came out at 0.4 to 0.7 of that. Only one of the 93 held nitrogen, and none was a boride or phosphide of an early transition metal.", "cautions": ["Some of these results are doubtful; see the notes after them."], "at_300_k_microohm_cm": 173.0, "at_other_broadenings_microohm_cm": {"0.05 eV": 164.0, "0.2 eV": 168.0, "0.4 eV": 162.0}, "notes_on_the_results": {"cautions": ["In this cell, Bragg reflections are stronger than in most of our glasses, and such partial order can lower the resistivity.", "Among the checked alloys that were calculated at 100 to 200 µΩ cm, one constant did as well as this method (22%), so a small difference from another such alloy may not be real."]}}, "density_of_states": {"method": "Our sums over the same levels, in r²SCAN without spin, by our plane-wave PAW DFT code, each broadened by exp(−x²/s²) with s = 0.15 eV, and counting both spins.", "known_error": "It wasn't checked against measurements. A measured Sommerfeld coefficient is larger than the bare one, by the electrons' coupling to vibrations and spins.", "at_the_fermi_level_per_ev_and_atom": 0.67}, "run_times": ["r²SCAN ground state and Kubo–Greenwood sums in our DFT code (99 atoms): 470 s on 16 vCPUs (AMD EPYC)."]}